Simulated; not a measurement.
{"formula": "Pb2(PO4)I", "space_group": "P2_1/c", "property": "refractive index and optical absorption", "method": {"name": "r²SCAN by independent particles, moved to HSE06's gap, without excitons, local fields, phonons or spin–orbit coupling", "program": "dft", "known_error": "In our tests on 54 crystals with direct gaps over 1.2 eV, it missed the refractive index measured below the gap by 3% on average, while Abbe numbers were about a quarter too high, and absorption near the edge was often only half the measured."}, "notes": ["Local fields, which are strong in a molecule or a molecular ion, would lower the index most along its bonds, and can halve the birefringence. If p, d or f levels of Pb and I form a band edge, spin–orbit coupling mixes them, which can brighten a weak or forbidden transition, though not one that parity forbids, and can shrink the spread between polarisations.", "The onsets share the error of HSE06's gap. In our tests on ten halides of Tl or Pb, HSE06 without spin–orbit coupling missed the measured gap by 0.3 eV on average, either way.", "In our tests on five halides of Tl or Pb, HSE06's gap with the coupling was 0.4 to 1.0 eV narrower than the measured one.", "The remaining notes are on the crystal's structure and ground state.", "The gap in r²SCAN is typically 20 to 30% too narrow, by our tests.", "With spin–orbit coupling a gap in r²SCAN is usually too narrow, so it needn't be nearer the real one than the gap without."], "caution": "Some of these results are doubtful; see the notes after them.", "structure": {"cell": {"a": 9.169, "b": 8.771, "c": 8.648, "beta": 111.19}, "sites": [["Pb", "4e", 0.1522, 0.2029, 0.0441], ["Pb", "4e", 0.2694, 0.6752, 0.975], ["P", "4e", 0.0401, 0.5496, 0.2307], ["O", "4e", 0.0825, 0.5969, 0.4144], ["O", "4e", 0.0926, 0.1153, 0.7268], ["O", "4e", 0.1137, 0.6664, 0.1463], ["O", "4e", 0.1402, 0.0618, 0.3594], ["I", "4e", 0.4991, 0.0621, 0.7513]], "relaxed_in": "r²SCAN", "starting_structure": "a calculated one from the Materials Project"}, "values": {"refractive_index_at_long_wavelengths": 2.1, "electronic_permittivity": 4.43, "refractive_index_at_589_nm": 2.19, "refractive_index_at_589_nm_by_polarisation": {"at 30° from c": 2.1, "along b": 2.23, "at 51° from a": 2.23}, "birefringence_at_long_wavelengths": 0.102, "birefringence_at_589_nm": 0.128, "abbe_number": 18, "onset_of_direct_absorption_at_1_per_μm_eV": 4.01, "onset_above_band_gap_eV": 0.24, "onset_of_direct_absorption_at_10_per_μm_eV": 4.35, "direct_absorption_at_589_nm_per_μm": 0, "efficiency_of_an_ideal_solar_cell_0.5_μm_thick_by_direct_absorption_percent": 0.0}, "ground_state": {"method": "r²SCAN", "program": "dft", "energy_above_hull_meV_per_atom": 0, "magnetic_order": "none"}, "notes_on_the_results": {"notes": ["Every transition is moved up by 0.49 eV, which makes the least direct gap 3.84 eV, as in HSE06. The band gap in HSE06 is 3.76 eV, and without phonons nothing is absorbed between the two.", "The transition across r²SCAN's least direct gap, at Γ, is forbidden or nearly so: its Kane energy 2|p|²/m is under 0.01 eV. The first transition at that point whose mean Kane energy is 1 eV or more lies 0.18 eV higher.", "Some polarisation reaches 1 per μm at 3.97 eV, and at 4.22 eV all of them do, a spread of 0.25 eV. The first polarisation lies along b and the last at 34° from c, 90° apart.", "Up to 11 eV, the mean ε₂, smoothed by 0.1 eV, has peaks of 8.1 at 5.8 eV and 4.2 at 8.8 eV.", "Spin–orbit coupling, which is left out, narrows the least direct gap by 0.62 eV, and may move the onsets by as much.", "The remaining notes are on the crystal's structure and ground state.", "The ground state's band edges weren't searched for again with spin–orbit coupling, so its gap with that may be too wide."]}, "run_times": {"this_property": ["HSE06 single point with band energies (32 atoms, 12 k-points, bands at 7 k-points): 33 s on 32 vCPUs (AMD EPYC).", "r²SCAN single point with independent-particle optics (32 atoms, 36 k-points, 272 bands, k·p interpolation between the k-points): 74 s on 16 vCPUs (AMD EPYC).", "r²SCAN single point with independent-particle optics (32 atoms, 36 k-points, 1 k-point for the optics, 58 empty bands): 26 s on 16 vCPUs (AMD EPYC).", "Together these used 44 vCPU-minutes."]}}